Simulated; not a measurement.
{"formula": "TaCr2Si6", "space_group": "C222", "property": "magnetic ground state among collinear orders", "method": {"name": "r²SCAN", "program": "dft", "known_error": "On metals of V to Ni other than oxides and halides in our tests, it told rightly whether a magnet has a net moment or is an antiferromagnet in 82 of 96, made strong magnets' net moments 14% too large on average, and gave moments to 13 of 22 that have no magnetic order. Its competing phases and elements may have used any of our builds. Put on one zero, their energies agreed within 0.13 meV per atom in nine of ten, but about one magnetic run in fifty ended in another state."}, "notes": ["The moments are spins alone, and a site's is that within a sphere whose radius is about 0.4 of its atom's shortest bond.", "The values with spin–orbit coupling rest on a further run, with no atom moved and the spins started along c. All the others leave it out.", "r²SCAN puts the magnetic metals Cr, Fe and Co too low in energy beside many of their compounds, so one that has been made can seem unstable, most of all where that element is among its competing phases.", "Plain r²SCAN's moments in the antiferromagnetic metals that we tested were about right where the measured ones are large, but 1 to 2 μB too high where those are about 2 μB or less. Plain r²SCAN also gives moments, small or large, to many metals that have no magnetic order."], "caution": "Some of these results are doubtful; see the notes after them.", "structure": {"cell": {"a": 4.575, "b": 7.818, "c": 6.391}, "sites": [["Ta", "2a", 0, 0, 0], ["Cr", "4k", 0.25, 0.25, 0.6617], ["Si", "4g", 0, 0.3348, 0], ["Si", "8l", 0.2396, 0.4163, 0.3401]], "relaxed_in": "r²SCAN", "starting_structure": "a guess, made by putting other elements into a known structure and scaling its cell"}, "values": {"magnetic_order": "antiferromagnetic", "kind_of_order_is_decided_in_this_method": false, "net_moment_μB_per_formula_unit": 0.0, "site_moments_μB": {"Cr": [0.69, -0.69]}, "with_spin_orbit": {"sizes_of_spin_moments_μB": {"Cr": 0.68}}, "without_it_on_the_same_k_points": {"sizes_of_spin_moments_μB": {"Cr": 0.68}}, "list_of_orders": [{"order": "the ground state's order (spins opposed in none of the Cr–Cr pairs at 3.08 Å, all at 4.42 Å and all at 4.89 Å)", "energy_meV_per_magnetic_atom": -2.3}, {"order": "parallel spins (0.5 μB on Cr)", "energy_meV_per_magnetic_atom": 0}, {"order": "spins opposed in none of the Cr–Cr pairs at 3.08 Å, all at 4.42 Å and none at 4.89 Å", "energy_meV_per_magnetic_atom": 10.7}, {"order": "spins opposed in all of the Cr–Cr pairs at 3.08 Å, all at 4.42 Å and none at 4.89 Å (0.5 μB on Cr)", "energy_meV_per_magnetic_atom": 15.6}]}, "ground_state": {"method": "r²SCAN", "program": "dft", "energy_above_hull_meV_per_atom": 89}, "notes_on_the_results": {"notes": ["By their coarse meshes of k-points, the list's energies can be several meV off.", "The magnetic order is undecided, since the lowest states are too close to rank with confidence. One of them has a net moment of 1.0 μB per formula unit, and the values are for another. Spins are parallel out to 3.08 Å, and opposed in all of the Cr–Cr pairs at 4.42 Å and in all at 4.53 Å.", "This is the lowest state found from 15 collinear starts. The list's distances and energies, per Cr, are from rougher runs with fewer k-points, on the structure relaxed from parallel spins. With the two compared states relaxed and with the full k-points, this state lies 1.4 meV per Cr below parallel spins. The list leaves out further states, from +19.0 up."]}}